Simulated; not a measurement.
{"formula": "TlCdFe2Cl8", "space_group": "P1", "property": "Bader charges", "method": {"name": "r²SCAN+U+rVV10 (U = 2.5 eV on Fe), with Bader's analysis of the density", "program": "our DFT code", "known_error": "In our tests on over 100 crystals, our DFT code's and VASP's mean charges of an element differed by 0.01 e in the median, and by about 0.3 e at most, in perchlorates, where our DFT code's match a calculation with all the electrons."}, "notes": ["Sites are numbered by element in the order of the structure's list, and are given only where an element's atoms differ by 0.05 e or more.", "A Bader charge is not an oxidation state: in a salt it's usually smaller, and in an alloy it also counts how the atoms share the space.", "Our own script averages the atoms' charges, and gives any maximum of the density on a bond between two like atoms of a non-metal or metalloid to those atoms.", "The values leave out spin–orbit coupling.", "The remaining notes are on the crystal's structure and ground state.", "In our tests on five chlorides and bromides, the gap in r²SCAN with a U was up to 1.5 eV too narrow.", "r²SCAN+U+rVV10 can choose the wrong magnetic order, or give one to a crystal that really has none.", "With a U, an order of the d orbitals can distort a crystal far more than it really does."], "caution": "The crystal's structure or ground state is in some doubt; see the notes after the results.", "structure": {"cell": {"a": 6.178, "b": 6.194, "c": 9.169, "alpha": 82.39, "beta": 83.02, "gamma": 71.15}, "sites": [["Tl", "1a", 0, 0, 0], ["Cd", "1a", 0.0131, 0.9516, 0.4752], ["Fe", "1a", 0.3813, 0.3244, 0.2656], ["Fe", "1a", 0.6047, 0.5426, 0.7053], ["Cl", "1a", 0.2224, 0.6726, 0.7074], ["Cl", "1a", 0.2559, 0.2037, 0.4999], ["Cl", "1a", 0.2738, 0.7282, 0.2686], ["Cl", "1a", 0.3494, 0.2416, 0.0384], ["Cl", "1a", 0.7122, 0.6134, 0.9062], ["Cl", "1a", 0.7178, 0.1628, 0.6978], ["Cl", "1a", 0.7423, 0.6927, 0.495], ["Cl", "1a", 0.7845, 0.2419, 0.2764]], "relaxed_in": "r²SCAN+U+rVV10 (U = 2.5 eV on Fe)", "starting_structure": "a calculated one from the Alexandria database"}, "values": {"mean_charges_e": {"Tl": 0.79, "Cd": 1.23, "Fe": 1.47, "Cl": -0.62}, "charges_of_unlike_sites_e": {"Fe1": 1.33, "Fe2": 1.62, "Cl1": -0.59, "Cl2": -0.65, "Cl3": -0.66, "Cl4": -0.69, "Cl5": -0.56, "Cl6": -0.59, "Cl7": -0.57, "Cl8": -0.66}, "mean_basin_volumes_Å3": {"Tl": 33.3, "Cd": 15.9, "Fe": 12.4, "Cl": 30.8}}, "ground_state": {"method": "r²SCAN+U+rVV10", "program": "our DFT code", "energy_above_hull_meV_per_atom": 69, "magnetic_order": "ferrimagnetic", "kind_of_order_is_decided_in_this_method": false}, "notes_on_the_results": {"notes": ["The basins leave out 2% of the cell, where the density is under 0.001 electrons per bohr³.", "The remaining notes are on the crystal's structure and ground state.", "The crystal's relaxation began in space group C2/m with 12 atoms in the primitive cell, and didn't keep that symmetry.", "The magnetic order is undecided, since the lowest states are too close to rank with confidence.", "Against the structure on which the magnetic orders were first compared, the lowest one's relaxation strains the crystal by up to 1.2% and shifts atoms by up to 0.35 Å."]}, "run_times": {"this_property": ["Our DFT code, r²SCAN+U+rVV10 single point with Bader charges (12 atoms, 120 k-points, spin-polarised): 1.9 min on 16 vCPUs (Intel Xeon)."]}}